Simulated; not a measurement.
{"formula": "Zn2SiO4", "space_group": "R-3", "property": "a structure, formation energy and energy above competing phases from up to four learned potentials", "method": {"name": "a look by learned potentials, starting from the crystal as relaxed in r²SCAN", "program": "UPET 0.3.1; MACE 0.3.16; ASE 3.30", "run_in": "the learned potential PET-MAD", "as_run": ["Learned potentials relaxed the crystal again, with its symmetry kept, so the structure and all values here come from their relaxations and not from DFT's. They give no moments and no gap. This is PET-MAD's structure."], "in_general": "Up to four learned potentials, and not DFT, relax the crystal, its elements and its likeliest competing phases: PET-MAD 1.6 and PET-OMATPES, which learned r²SCAN, and PET-OMat and MACE-MPA-0, which learned PBE. The first that suits it gives the values. None has dispersion or tells magnetic orders apart. For nine in ten dense, nonmagnetic crystals, volume was within 1% of r²SCAN's, and energy above competing phases within 25 meV per atom. ASE relaxes each structure, and our own scripts compare their energies. A gas is taken as a solid, with a fixed correction to r²SCAN's gas in the potentials that learned that functional."}, "notes": ["potential | learned from | space group | volume (Å³ per atom) | formation energy (eV per atom) | height above the lowest mixture (meV per atom) | height above the formula's lowest other listed structure (meV per atom)", "Fixed settings of the potentials' relaxations of a crystal and its competing phases, unless a run says otherwise: BFGS moves the atoms and the cell together, in steps of up to 0.15 Å, until the forces are under 0.003 eV/Å or ten energies in a row lie within 0.04 meV per atom. It stops after 300 steps, or fewer in a cell of over 20 atoms, and has then settled only if its energy moved by under 2 meV per atom in the last fifth of those steps."], "values": {"volume_in_a_learned_potential_at_its_own_relaxed_structure_in_Å³_per_atom": 12.41, "formation_energy_in_a_learned_potential_at_its_own_relaxed_structures_in_eV_per_atom": -2.276, "energy_above_competing_phases_in_a_learned_potential_at_its_own_relaxed_structures_in_meV_per_atom": -34}, "structure": {"cell": {"a": 13.942, "c": 9.289}, "sites": [["Zn", "18f", 0.0171, 0.2094, 0.0844], ["Zn", "18f", 0.0222, 0.2145, 0.4183], ["Si", "18f", 0.0155, 0.2114, 0.7504], ["O", "18f", 0.0036, 0.3219, 0.7488], ["O", "18f", 0.077, 0.2057, 0.8965], ["O", "18f", 0.082, 0.2079, 0.6068], ["O", "18f", 0.105, 0.2156, 0.25]], "relaxed_in": "r²SCAN", "starting_structure": "a measured one from the Crystallography Open Database"}, "notes_on_the_results": {"notes": ["Learned potentials relaxed the crystal again, with its symmetry kept, so the structure and all values here come from their relaxations and not from DFT's. They give no moments and no gap. This is PET-MAD's structure.", "Relaxed Zn₂SiO₄: space group R-3, 42 atoms in the primitive cell, 12.41 Å³ per atom, 4.26 g/cm³", "{\"group\": \"R-3\", \"cell\": {\"a\": 13.949, \"c\": 9.281}, \"sites\": [[\"Zn\", \"18f\", 0.0174, 0.2099, 0.0844], [\"Zn\", \"18f\", 0.0222, 0.2144, 0.4181], [\"Si\", \"18f\", 0.016, 0.2115, 0.7503], [\"O\", \"18f\", 0.0033, 0.3217, 0.7487], [\"O\", \"18f\", 0.0778, 0.2066, 0.8967], [\"O\", \"18f\", 0.0825, 0.2083, 0.6064], [\"O\", \"18f\", 0.1048, 0.2146, 0.25]]}", "Neighbours: Zn1 and Zn2 have 4 O at 1.94 to 1.97 Å [ZnO₄ tetrahedron, angles 103 to 117°]. Si has 4 O (2 at 1.63 and 2 at 1.64 Å) [SiO₄ tetrahedron]. O1, O2, O3 and O4 have 1 Si at 1.63 to 1.64 Å and 2 Zn at 1.94 to 1.97 Å. The shortest Zn–Si distance is 3.08 Å and Zn–Zn 3.10 Å.", "PET-MAD | r²SCAN | R-3 | 12.41 | −2.276 | −34 | −14", "PET-OMATPES | r²SCAN | R-3 | 12.45 | −2.247 | −33 | −13", "PET-OMat | PBE | R-3 | 12.95 | −2.040 | −22 | −4", "MACE-MPA-0 | PBE | R-3 | 13.01 | −2.000 | −26 | −9", "Each potential's energies are on its own scale. It relaxed the elements too, and the listed phases that were likeliest to compete: 14 compounds of other formulas and 2 other structures of this formula. In PET-MAD the energy above these competing phases is −34 meV per atom, which is the height above the mixture.", "In PET-MAD and PET-OMATPES, the lowest mixture is 57% ZnO (from the Materials Project, space group P6_3mc) and 43% SiO₂ (from the Materials Project, space group P3_221), by atoms. In PET-OMat and MACE-MPA-0, it is 57% ZnO (from the Materials Project, space group P6_3mc) and 43% SiO₂ (from the Materials Project, space group I-42d), by atoms. In PET-MAD and PET-OMATPES, the formula's lowest other listed structure is Zn₂SiO₄ (from the Materials Project, space group I-42d). In PET-OMat and MACE-MPA-0, it is Zn₂SiO₄ (from the Materials Project, space group Pnma).", "Relaxing the crystal took 13 steps in PET-MAD, 13 steps in PET-OMATPES (from PET-MAD's result), 18 steps in PET-OMat and 18 steps in MACE-MPA-0."]}, "run_times": {"this_calculation": ["The learned potentials MACE-MPA-0, PET-MAD, PET-OMat and PET-OMATPES, relaxation in each, 22 runs: from 20 s (2 atoms) to 4.1 min (80 atoms) on 4 vCPUs, summing to 23 min."]}}